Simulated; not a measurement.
{"formula": "YFe", "space_group": "R-3m", "property": "magnetic moments under pressure", "method": {"name": "r²SCAN+rVV10, from cells of slightly less and more volume with the shape and atoms relaxed, at 0 K", "program": "dft", "known_error": "In our tests of r²SCAN on three strongly magnetic metals, the net moment's fall with pressure was within 12% of the measured one in two of them, but three times too small in YFe₂, and in 29 crystals whose d ln m/d ln V was 1 or more, another meta-GGA found no magnetic order in half, and typically differed by a factor of two in the rest."}, "notes": ["Its molecules, chains or layers are only weakly bound to one another, so the modulus, and any slope per GPa, is rough.", "The remaining notes are on the crystal's structure and ground state.", "r²SCAN puts the magnetic metals Cr, Fe and Co too low in energy beside many of their compounds, so one that has been made can seem unstable, most of all where that element is among its competing phases.", "r²SCAN+rVV10 can give a metal moments that are too large, or that the real one lacks, and can choose the wrong order."], "caution": "The crystal's structure or ground state is in some doubt; see the notes after the results.", "structure": {"cell": {"a": 4.003, "c": 19.921}, "sites": [["Y", "6c", 0, 0, 0.0911], ["Fe", "6c", 0, 0, 0.3249]], "relaxed_in": "r²SCAN+rVV10", "starting_structure": "a calculated one, made by putting other elements into a structure from the Materials Project or the Crystallography Open Database and relaxing it with the learned potential PET-OMat"}, "values": {"log_moment_slope_with_log_volume": 2.02, "hydrostatic_bulk_modulus_GPa": 33.8}, "ground_state": {"method": "r²SCAN+rVV10", "program": "dft", "energy_above_hull_meV_per_atom": 170, "magnetic_order": "ferromagnetic"}, "notes_on_the_results": {"notes": ["With 2% less and more volume (steps of 0.02 in ln V), and the shape and atoms relaxed, in the same magnetic order, the pressure changes by +0.73 and −0.62 GPa, which is a bulk modulus of 33.8 GPa. Each 1% of volume changes a by 0.41% and c by 0.18%.", "The integral of the spin density's size, which is 1.55 μB per atom, changes by −4.35% when squeezed and by +3.73% when stretched, so d ln m/d ln V is 2.02. The net moment changes by −0.086 and +0.098 μB per formula unit.", "The remaining notes are on the crystal's structure and ground state.", "Another structure of this formula, one built by analogy in space group Pnma, lies 35 meV per atom below the crystal."]}, "run_times": {"this_property": ["r²SCAN+rVV10 relaxation in a fixed cell, 7 runs (4 atoms, 2,704 k-points, spin-polarised): from 14 s (1 step) to 66 s (4 steps) on 16 vCPUs (AMD EPYC), summing to 3.5 min."]}}